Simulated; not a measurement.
{"formula": "Mg3Sb2", "space_group": "P-3m1", "property": "an insulator's gap by GW with its levels iterated, and r²SCAN's screening held", "method": {"name": "evGW₀, starting from the crystal as relaxed in r²SCAN+rVV10", "program": "VASP 6.6.1; our DFT code", "as_run": ["evGW₀, by VASP on top of our DFT code's G₀W₀, on the structure that r²SCAN+rVV10 relaxed in our DFT code, without spin–orbit coupling or phonons. The levels in G are iterated, while the orbitals and the screening stay r²SCAN's."], "by_quantity": ["band gap, least direct gap: evGW₀"], "in_general": "The quasiparticle levels are put back into the Green's function until they reproduce themselves, while the orbitals and the screening stay r²SCAN's. That suits s and p semiconductors, and fails where r²SCAN's bands are poor. Spin–orbit coupling and phonons are left out. On nine simple solids it missed measured gaps, with phonons' effect removed, by 0.1 eV on average and 0.4 at worst. Our DFT code calculates the first step and VASP the further cycles. Our own scripts extrapolate the first step in plane waves and k-points, add the cycles' change, and interpolate onto denser bands."}, "notes": ["evGW₀, by VASP on top of our DFT code's G₀W₀, on the structure that r²SCAN+rVV10 relaxed in our DFT code, without spin–orbit coupling or phonons. The levels in G are iterated, while the orbitals and the screening stay r²SCAN's.", "Spin–orbit coupling on Sb can narrow the gap by tenths of an eV or more where its p or d states form a band edge, above all a degenerate one."], "values": {"band_gap_by_evGW₀_in_eV": 0.98, "least_direct_gap_by_evGW₀_in_eV": 2.14}, "structure": {"cell": {"a": 4.554, "c": 7.216}, "sites": [["Mg", "1a", 0, 0, 0], ["Mg", "2d", "1/3", "2/3", 0.3666], ["Sb", "2d", "1/3", "2/3", 0.7721]], "relaxed_in": "r²SCAN+rVV10", "starting_structure": "a measured one from the Crystallography Open Database"}, "notes_on_the_results": {"notes": ["Band gap by evGW₀: 0.98 eV, indirect, from Γ to a point near k = (0.44, 0, 0.33). The least direct gap is 2.14 eV, at Γ. In r²SCAN+rVV10 the conduction-band bottom lies elsewhere, at K. Here k is in the reciprocal axes of the conventional cell.", "Between the two edge states r²SCAN gives a gap of 0.61 eV, one step of GW from it gives 0.96 and evGW₀ gives 0.98.", "One step keeps only the share Z of the correction, 0.77 at the top and 0.78 at the bottom, and iterating the levels restores part of the rest.", "Convergence: the first step is our DFT code's, extrapolated in its k-mesh and basis, with a remainder that is fitted to higher cutoffs in small cells. What the cycles add to it is VASP's, on 24 k-points with the screening cut off at 100 eV. The numerical error is about ±0.12 eV, its largest part from the first step's extrapolations."], "on_the_method": {"caveats": ["The numerical error is about ±0.12 eV, its largest part from the first step's extrapolations."], "uncertainty_of_the_calculation": {"band gap": "0.12 eV"}}}, "run_times": {"this_calculation": ["Our DFT code, G₀W₀@r²SCAN quasiparticle energies with their ground state, 5 runs (5 atoms): from 8 s (9 k-points, 324 bands, 100 eV screening cutoff) to 2.7 min (9 k-points, 1,270 bands, 260 eV screening cutoff) on 4 vCPUs (AMD EPYC), summing to 6.3 min.", "Our DFT code, G₀W₀@r²SCAN quasiparticle energies with their ground state (5 atoms, 108 k-points, 324 bands, 100 eV screening cutoff): 2.6 min on 16 vCPUs (AMD EPYC).", "Our DFT code, r²SCAN+rVV10 single point with band energies (5 atoms, 240 k-points, bands at 25 k-points): 5 s on 4 vCPUs (AMD EPYC)."]}}